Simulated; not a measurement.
{"formula": "BiSeI", "space_group": "Pnma", "property": "an insulator's quasiparticle gap, with spin–orbit coupling", "method": {"name": "G₀W₀ with spin–orbit coupling, starting from the crystal as relaxed in r²SCAN+rVV10", "program": "dft", "run_in": "G₀W₀ with spin–orbit coupling", "as_run": ["G₀W₀ from r²SCAN, by the DFT code, on the structure that r²SCAN+rVV10 relaxed in the DFT code, with the screening's full dependence on frequency and without phonons. Each band edge is then moved as spin–orbit coupling moves it in r²SCAN."], "by_quantity": ["band gap, least direct gap: G₀W₀ from r²SCAN, plus r²SCAN's shift by spin–orbit coupling"], "in_general": "One step of many-body perturbation theory corrects the band edges, usually r²SCAN's. With elements beyond Ni, each then moves as spin–orbit coupling moves it in r²SCAN. Excitons and phonons are left out. On 23 heavy-atom crystals it missed measured gaps by 0.2 eV on average and 0.9 at worst, mostly too wide. Beyond those, CsF's was 0.8 too narrow. Copper's filled d levels make gaps about 1 eV too narrow, probably partly because our basis is incomplete. The DFT code calculates the quasiparticle levels, and r²SCAN's with and without the coupling. Our own scripts extrapolate the first in plane waves and k-points, interpolate them onto the crystal's denser bands, and add the coupling's effect.", "caveats": ["No parameter was fitted to measurement, but r²SCAN is G₀W₀'s usual start here because it came nearest to measured gaps in tests, which may have included this crystal."]}, "notes": ["G₀W₀ from r²SCAN, by the DFT code, on the structure that r²SCAN+rVV10 relaxed in the DFT code, with the screening's full dependence on frequency and without phonons. Each band edge is then moved as spin–orbit coupling moves it in r²SCAN."], "caution": "Some of these results are doubtful; see the notes after them.", "structure": {"cell": {"a": 8.795, "b": 4.226, "c": 10.663}, "sites": [["Bi", "4c", 0.1256, 0.25, 0.1285], ["Se", "4c", 0.3313, 0.25, 0.4511], ["I", "4c", 0.0152, 0.25, 0.6735]], "relaxed_in": "r²SCAN+rVV10", "starting_structure": "a measured one from the Crystallography Open Database"}, "values": {"band_gap_by_G₀W₀_plus_r²SCAN's_shift_by_spin–orbit_coupling_in_eV": 1.61, "least_direct_gap_by_G₀W₀_plus_r²SCAN's_shift_by_spin–orbit_coupling_in_eV": 1.62, "excess_of_the_least_direct_gap_over_the_band_gap_by_G₀W₀_plus_r²SCAN's_shift_by_spin–orbit_coupling_in_eV": 0.02}, "notes_on_the_results": {"notes": ["Band gap in G₀W₀, with spin–orbit coupling: 1.61 eV, indirect, from a point near k = (0.01, 0, 0.42) to Γ. At their nearest, the two edges' k-points lie 0.25 Å⁻¹ apart. The least direct gap is 1.62 eV, at a point near k = (0.28, 0, 0.36). Other k-points, in another valley or along a flat band, lie so near an edge in energy that whether the gap is direct is too close to tell. Taken at face value, the conduction band is about as high at a point near k = (0.28, 0, 0.36) as at Γ. Here k is in the reciprocal axes of the conventional cell. Without the coupling the band gap is 2.33 eV. The steps and the error that follow are of that gap.", "In r²SCAN without rVV10, G₀W₀'s two edge states lie 1.84 eV apart. With bare exact exchange in place of r²SCAN's exchange and correlation they would lie 7.0 eV apart, so screening takes back 4.7 eV. The quasiparticles' weights Z are 0.76 at the top and 0.79 at the bottom.", "Convergence: 20 k-points, with the screening and the empty bands cut off at 100 eV, give an unconverged 2.28 eV. Extrapolating the mesh, from 6 and 20 points, changes that by −0.03 eV. Extrapolating the basis, by runs with harder PAW files and cutoffs of up to 260 eV on a coarser mesh, and by a remainder that is fitted to higher cutoffs in small cells, changes it by +0.08 eV. An edge lies between the mesh's points, where the correction is interpolated. The numerical error is about ±0.06 eV, mostly from the basis."], "on_the_method": {"caveats": ["An edge lies between the mesh's points, where the correction is interpolated. The numerical error is about ±0.06 eV, mostly from the basis."], "uncertainty_of_the_calculation": {"band gap": "0.06 eV"}}}, "run_times": {"this_calculation": ["G₀W₀@r²SCAN quasiparticle energies with their ground state, 4 runs (12 atoms): from 19 s (2 k-points, 996 bands, 100 eV screening cutoff) to 95 s (2 k-points, 2,019 bands, 165 eV screening cutoff) on 4 vCPUs (AMD EPYC), summing to 3.0 min.", "G₀W₀@r²SCAN quasiparticle energies with their ground state, 2 runs (12 atoms): 43 s (20 k-points, 996 bands, 100 eV screening cutoff) and 84 s (2 k-points, 3,885 bands, 260 eV screening cutoff) on 16 vCPUs (AMD EPYC).", "r²SCAN+rVV10 single point with band energies, 2 runs (12 atoms, 36 k-points): 15 s (bands at 4 k-points) and 18 s (bands at 10 k-points) on 4 vCPUs (AMD EPYC).", "r²SCAN single point, 2 runs (12 atoms): 11 s (36 k-points) and 19 s (108 k-points) on 4 vCPUs (AMD EPYC).", "r²SCAN single point with band energies (12 atoms, 36 k-points, bands at 67 k-points): 10 s on 16 vCPUs (Intel Xeon).", "r²SCAN single point with band energies, 5 runs (12 atoms, 36 k-points): from 21 s (bands at 10 k-points) to 37 s (bands at 24 k-points) on 4 vCPUs (AMD EPYC), summing to 2.3 min.", "r²SCAN+SOC single point with band energies (12 atoms, 36 k-points, with a search for the band edges over many further k-points): 38 s on 16 vCPUs (AMD EPYC).", "Together these used 72 vCPU-minutes."]}}